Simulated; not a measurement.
{"formula": "InAl4Sb5", "space_group": "Imm2", "property": "point defect", "of": {"defect": "interstitial Sb"}, "method": {"name": "r²SCAN+rVV10 supercell at one k-point, searched from several starting structures in PBEsol, corrected for its size, and set against HSE06's band edges", "program": "VASP 6.6.1, with our DFT code for the band edges and the permittivity, and pydefect 0.10.1 for the correction", "known_error": "This sort of defect wasn't checked systematically, but donors' levels deeper than 0.1 eV were 0.4 eV from measured ones on average, and anion vacancies' 0.6 eV; formation energies were 0.5 eV off for Schottky and Frenkel pairs, nearly all in halides, and a like calculation of neutral oxygen vacancies was 0.8 eV off."}, "notes": ["Charges from +3 to −3 were calculated, in a supercell of 50 atoms whose images lie 10.8 Å apart. There, at one mean-value k-point, away from Γ, VASP relaxed 26 defect structures with PBEsol, and then, with r²SCAN+rVV10, the best at each charge that the defect held. A relaxation stops, often at its first step in the second functional, once it is predicted to gain under 4 meV more in the first or 8 meV in the second, and that gain is counted. One that runs out of steps may have up to 50 meV left. The size correction (after Kumagai and Oba) uses a static permittivity of 12.3.", "The remaining notes are on the crystal's structure and ground state.", "The gap in r²SCAN+rVV10 is typically 20 to 30% too narrow, by our tests.", "With spin–orbit coupling a gap in r²SCAN+rVV10 is usually too narrow, so it needn't be nearer the real one than the gap without."], "caution": "Some of these results are doubtful; see the notes after them.", "structure": {"cell": {"a": 4.401, "b": 22.021, "c": 6.23}, "sites": [["In", "2a", 0, 0, 0], ["Al", "4d", 0, 0.2021, 0.0005], ["Al", "4d", 0, 0.3975, 0.9989], ["Sb", "2b", 0, 0.5, 0.2244], ["Sb", "4d", 0, 0.1053, 0.2564], ["Sb", "4d", 0, 0.3, 0.2548]], "relaxed_in": "r²SCAN+rVV10", "starting_structure": "a calculated one, made by putting other elements into a structure from the Materials Project or the Crystallography Open Database and relaxing it with the learned potential PET-OMat"}, "values": {"host_band_gap_eV": 1.6, "stable_charges": [1, -1], "further_charges_may_be_stable": true, "transition_levels": [{"charges": "+1/-1", "above_valence_band_eV": 0.7, "below_conduction_band_eV": 0.9}], "formation_energy_with_fermi_level_at_valence_band_top_eV": {"+3": 2.51, "+2": 2.71, "+1": 2.5, "0": 3.24, "-1": 3.9, "-2": 6.02}, "formation_energy_with_fermi_level_in_mid_gap_eV": 3.1, "growth_for_these_energies": {"favours_the_defect": "most", "chemical_potentials_from_elements_at_0_K_eV": {"Sb": 0.0}, "in_equilibrium_with": ["elemental Sb"]}, "opposite_growth": {"chemical_potentials_from_elements_at_0_K_eV": {"Sb": -0.41}, "in_equilibrium_with": ["elemental In", "solid AlSb from the Materials Project"], "adds_to_formation_energy_eV": 0.41}, "capture_of_a_carrier": {"charge_before": 1, "captures": "electron", "zero_phonon_line_eV": 0.87, "relaxation_energy_eV": 0.52, "mean_phonon_energy_meV": 8, "huang_rhys_factor": 65.0, "classical_barrier_to_nonradiative_capture_eV": 0.06, "emission_peak_if_radiative_eV": null, "emission_width_at_300_K_eV": null}}, "ground_state": {"method": "r²SCAN+rVV10", "program": "our DFT code", "energy_above_hull_meV_per_atom": 3, "magnetic_order": "none"}, "notes_on_the_results": {"notes": ["Aligned by the mean electrostatic potential, HSE06's valence-band top lies 0.18 eV below r²SCAN+rVV10's, and its conduction-band bottom 0.15 eV above r²SCAN+rVV10's, whose gap is 1.27 eV with the supercell's settings. These values leave out spin–orbit coupling, which narrows the ground state's gap by 0.18 eV. Unless it is said below, a deep level stays put while those edges move, so its depth changes by that edge's shift.", "The level (+1/−1) takes more than one electron at once, but there the charge 0 lies 0.03 eV higher, so near that a negative U isn't shown.", "At a charge of −1, it has 1 In at 2.72 Å, 2 Al at 2.73 Å and 1 Sb at 2.84 Å, and one Sb atom has moved 1.4 Å away from it. At a charge of +1, it has 1 In at 2.70 Å, 2 Sb at 2.82 Å and 2 Al at 3.27 Å, and one In atom has moved 1.3 Å away from it.", "At a charge of +3 it or the atoms near it can rearrange, but the best such structure that was found misses being stable by 0.00 eV where it comes nearest: it has 3 Al at 2.92 to 3.02 Å, 1 In at 3.03 Å and 6 Sb at 3.04 to 3.22 Å.", "These energies put the crystal 3 meV per atom above its competing phases of other formulas, which is within the functional's error, so it is taken as level with them, which narrows the chemical potentials' range or fixes them.", "At a charge of +1 the defect can capture an electron from the conduction-band bottom, which frees 0.87 eV. The atoms then move, by 24.3 amu^½ Å in mass-weighted distance, and give 0.52 eV to phonons, so the emission peaks at 0.35 eV. By the forces that set off that motion, the phonons' mean energy is 8 meV, and so the Huang–Rhys factor is 65. That makes the band 0.15 eV wide at half its height in the cold, and 0.39 eV at 300 K. The two states' parabolas cross 0.06 eV up, which is the classical barrier to capture without light. Any error in HSE06's gap passes into these energies. This capture is at the level (+1/0), 0.73 eV above the valence-band top and 0.87 eV below the conduction-band bottom. That isn't among the levels above, since the state at a charge of 0 misses being stable by 0.03 eV where it comes nearest. In that state, with one unpaired electron and 53% of the atoms' spin on two Sb, it has 1 In at 2.73 Å, 2 Sb at 2.79 to 3.33 Å and 2 Al at 2.88 to 3.03 Å, and one Sb atom has moved 1.3 Å away from it. Stiff modes rule the phonons' mean energy, so the Huang–Rhys factor is a lower bound. By these energies so much of what the capture frees goes to phonons that it would hardly give light, so its peak and width are only for information. In our tests in GaN, this method's emission peaks were 0.15 to 0.9 eV too low.", "With the Fermi level at the valence-band top, the formation energy is 8.11 eV at a charge of −3. By these runs that charge is never stable, and in a larger cell the defect may not keep it.", "At a charge of −2, where it isn't stable, the last carriers may be the band's own, which only so small a cell holds near the defect. The size correction reaches 1.8 eV, so the energy at a charge of +3 is less sure. Each charge's spin was chosen in PBEsol, at a k-point that splits degenerate levels, so a higher one may be the true one. Only its likeliest places were calculated, so a lower one may have been missed. Only the nearest neighbours are listed, so longer bonds may be left out."]}, "run_times": {"this_property": ["Our DFT code, r²SCAN single point, 2 runs (10 atoms): 10 s (25 k-points) and 25 s (120 k-points) on 4 vCPUs (Intel Xeon).", "Our DFT code, r²SCAN single point with band energies, 5 runs (10 atoms): from 6 s (25 k-points, bands at 7 k-points) to 62 s (25 k-points, bands at 63 k-points) on 4 vCPUs, summing to 1.8 min.", "Our DFT code, HSE06 single point with band energies (10 atoms, 64 k-points, bands at 3 k-points): 3.0 min on 16 vCPUs (AMD EPYC).", "Our DFT code, r²SCAN DFPT Γ-point phonons, permittivity and Born charges with their ground state (10 atoms, 80 k-points, 280-point k-mesh for the density and further k-points of its own for the field's response): 2.2 min on 16 vCPUs (AMD EPYC).", "pydefect, finite-size charge corrections, 37 runs: 2 to 4 s each on 4 vCPUs, summing to 94 s.", "Its runs, timed or not, include those on the perfect crystal, and any on an element, but not those behind its hull of competing phases."]}}